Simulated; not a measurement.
{"material": "amorphous SiO₂/largely crystalline HfO₂ with an oxide layer of 75% Al and 25% P", "family": "dipole layers between amorphous silica and largely crystalline hafnia", "design": {"dopant": "Al", "codopant": "P", "share": 25}, "added_cations_1e14_per_cm2": {"Al": 5.44, "P": 1.81}, "method": "Learned potentials made this structure. NEP89 quenched the two films, and PET-MAD relaxed them, and then, with every mass set to 25 u, melted the middle of the stack at 5000 K, held it at 3200 K for 4.5 ps, cooled it to 1400 K in 9 ps and then to 100 K, and relaxed it. r²SCAN at 500 eV (PAW, Γ point, dipole correction) then relaxed it for up to 12 steps, towards 0.12 eV/Å. Atoms tagged 0 stayed where the potentials put them, and those tagged 2 moved as one body. The undoped stacks' and crystalline oxides' values were calculated beforehand in the DFT code, with the same PAW files. A threshold shift is the vacuum step of a blank, which is the same stack with a layer of HfO₂, less this stack's. In trials with P alone, no chain of bonds joined the silica to the hafnia in 3 of 16 cells. The shift of such a cell is that of two separate faces with the oxide between them, and not of a bonded gate stack.", "check_against_measurements": "This method missed its check: for six elements, differences between mean shifts were 0.32 V off, where 0.25 was allowed and predicting no change gives 0.44. That supports a large change's direction, and not its size. The other quantities are unchecked. Measured with Al alone, in other stacks: +40 mV for each 10¹⁴/cm² (Suarez-Segovia et al., IEEE Electron Device Letters), and +0.12 V for 0.56 nm of its oxide (Zheng et al., IEEE Transactions on Electron Devices, 2022). No measured shift was compared for P.", "limits": "There is no silicon channel, gate metal or fixed charge, and the layer was put at the interface by hand. The potentials have no explicit long-range electrostatics. PET-MAD's energies favour large dipoles more than r²SCAN's do, so it probably exaggerates differences between layers. The slab's free faces can set its gap. The melt's height is fixed by an assumed volume for each oxide, which the added thickness mostly repeats.", "note": "This is one small glass. Its step scatters from glass to glass by 0.6 to 1.2 V, depending on the layer, so only the mean of many is a prediction. A state's shares are as the DFT code divides it among the atoms, and another division would give other shares.", "zero_of_the_shifts": "The blank only adds HfO₂ to HfO₂, which should shift nothing, yet its vacuum step lies 0.26 ± 0.05 V from that of the stack with no layer, for an unknown cause. So the zero of these shifts is unsure by about that much, and those from the blank were mostly more negative than the measured ones.", "threshold_shift_of_all_cells_V": {"mean": 0.041, "standard_error": 0.094, "cells": 127, "mean_from_the_stack_with_no_layer": 0.302}, "r2SCAN": {"vacuum_step_hafnia_less_silica_eV": 0.51, "slab_gap_eV": 3.351, "highest_filled_state_shares": {"O": 0.94, "Si": 0.0, "Hf": 0.05, "Al": 0.01, "P": 0.0}, "lowest_empty_state_shares": {"O": 0.67, "Si": 0.32, "Hf": 0.0, "Al": 0.0, "P": 0.0}, "threshold_shift_V": -2.103, "largest_force_left_eV_per_angstrom": 0.09, "dopants": {"Al": {"effective_coordination_number": 4.16, "oxygen_bond_angstrom": 1.787, "share_of_its_oxygens_on_Si": 0.18, "share_of_its_oxygens_on_Hf": 0.64}, "P": {"effective_coordination_number": 3.96, "oxygen_bond_angstrom": 1.531, "share_of_its_oxygens_on_Si": 0.12, "share_of_its_oxygens_on_Hf": 0.5}}, "Si_O_Si_bridges": 45, "oxygens_on_one_Si": 5, "O_O_bonds": 0}, "structure_from_the_learned_potentials": {"cell_angstrom": [10.5, 10.5, 29.0], "elements": "O O O Si O O Si O O Si Si Si O O Si Si O Si O Si O Si Si Si O O Si O Si O O O Si Si O O Si O O Si O O Si O O O O O O O O O O Si O Si Si O O Si O O O O O O O O Si O O O O O O O Hf Hf Hf Hf Hf Hf O Hf O Hf O O O O Hf O Hf O O O Hf O O Hf O O O O O O Hf Hf O O O O Hf Hf O O O O O O O O O O Hf O O O O O Hf Hf Hf Hf O Hf O Hf O O O O O Hf O Al P O O O O Al O O O O O O Al Al P O Al O Al O", "tags": "1001000010000011101111011111001000101000010000101111001100011000011101012112222121111112122211222211221111112121212121112122212122112222121212211111111111111111111111", "positions_angstrom": [[2.492, 2.563, 12.375], [1.394, 6.51, 7.582], [8.62, 4.161, 5.325], [0.834, 6.35, 11.054], [8.257, 10.079, 8.864], [5.277, 7.773, 5.796], [3.845, 8.242, 6.364], [9.301, 0.424, 6.763], [4.893, 8.229, 10.432], [4.896, 7.31, 9.075], [1.675, 0.043, 8.95], [8.517, 4.153, 8.453], [9.757, 8.275, 7.496], [2.667, 0.768, 7.913], [8.465, 9.8, 10.485], [7.987, 1.848, 12.253], [6.385, 2.368, 12.434], [6.628, 7.547, 6.65], [4.404, 5.791, 9.416], [2.693, 2.148, 10.874], [2.624, 3.552, 9.953], [7.678, 7.425, 12.14], [4.367, 3.67, 6.367], [4.894, 8.31, 12.094], [9.95, 9.554, 11.212], [10.482, 5.039, 11.4], [8.898, 4.725, 11.306], [0.79, 7.442, 12.31], [2.022, 5.938, 6.199], [6.277, 7.185, 8.217], [7.716, 8.368, 10.788], [3.202, 4.806, 6.233], [3.911, 0.792, 6.903], [8.727, 9.536, 7.414], [6.36, 2.908, 9.811], [3.847, 7.892, 7.968], [10.222, 8.749, 12.635], [3.892, 2.138, 5.945], [4.679, 3.568, 7.957], [0.535, 7.675, 8.302], [0.061, 2.708, 6.493], [8.687, 3.199, 11.696], [7.195, 4.681, 5.995], [7.486, 8.92, 6.582], [1.434, 8.998, 8.546], [0.747, 5.16, 5.483], [0.447, 9.37, 13.878], [3.81, 9.864, 6.122], [0.172, 7.083, 9.77], [7.865, 0.642, 11.154], [6.146, 7.409, 12.614], [4.384, 1.911, 10.439], [7.202, 4.192, 7.533], [10.064, 4.243, 6.144], [8.075, 5.854, 12.109], [3.483, 4.905, 10.41], [5.148, 2.332, 8.885], [7.341, 6.294, 5.934], [0.371, 0.977, 8.749], [5.534, 2.968, 11.244], [2.167, 0.666, 10.409], [2.702, 7.331, 5.61], [9.688, 4.899, 7.596], [8.979, 2.593, 8.569], [5.714, 4.137, 5.517], [2.376, 5.976, 10.865], [4.635, 4.294, 11.462], [8.346, 4.945, 9.808], [9.943, 1.676, 7.618], [2.221, 5.37, 13.588], [5.21, 1.019, 7.898], [3.525, 7.839, 12.702], [9.848, 0.787, 23.675], [5.289, 9.843, 12.711], [10.143, 4.577, 19.754], [1.099, 3.18, 21.659], [2.851, 4.598, 22.141], [1.099, 1.935, 23.247], [8.105, 7.18, 23.25], [9.967, 5.943, 18.002], [6.351, 4.599, 22.14], [7.905, 1.811, 19.742], [3.672, 9.425, 17.723], [7.885, 8.087, 19.576], [2.705, 4.155, 20.01], [2.939, 5.461, 18.455], [6.286, 6.879, 19.881], [8.11, 8.429, 21.668], [5.986, 1.772, 20.023], [1.1, 5.708, 21.86], [9.852, 9.844, 22.153], [1.102, 8.43, 21.667], [0.876, 3.014, 19.523], [3.275, 7.044, 19.648], [9.855, 8.476, 23.63], [2.85, 8.478, 23.623], [8.1, 1.933, 23.245], [2.848, 3.23, 23.616], [10.068, 9.613, 20.078], [6.099, 5.948, 17.95], [9.849, 3.229, 23.621], [4.6, 0.46, 21.857], [0.936, 9.704, 18.007], [8.294, 0.258, 18.608], [6.384, 9.485, 20.061], [4.131, 6.1, 16.89], [4.656, 8.518, 19.524], [1.113, 2.698, 16.286], [4.602, 5.712, 21.852], [0.182, 1.822, 17.862], [6.348, 3.229, 23.611], [2.591, 1.647, 19.245], [2.848, 9.846, 22.15], [4.006, 8.042, 16.356], [2.855, 6.035, 23.669], [4.636, 2.105, 17.455], [8.102, 0.456, 21.861], [2.978, 3.103, 15.245], [1.356, 6.756, 18.179], [2.277, 7.905, 15.255], [2.85, 0.79, 23.672], [2.808, 9.61, 20.004], [1.098, 0.458, 21.862], [4.598, 3.186, 21.657], [6.35, 9.847, 22.149], [9.813, 7.239, 19.632], [6.352, 6.036, 23.668], [9.372, 4.286, 16.786], [8.106, 3.18, 21.659], [8.103, 5.709, 21.857], [0.389, 9.026, 15.923], [4.402, 2.664, 19.33], [4.599, 1.936, 23.241], [4.603, 7.182, 23.247], [9.851, 6.034, 23.673], [9.852, 4.595, 22.145], [7.912, 2.361, 16.027], [1.102, 7.181, 23.252], [5.633, 7.925, 17.716], [6.353, 8.478, 23.621], [8.028, 6.593, 18.082], [4.601, 8.434, 21.665], [6.348, 0.789, 23.67], [1.13, 8.247, 19.6], [10.046, 7.425, 16.481], [2.062, 3.654, 13.785], [7.979, 3.618, 16.881], [7.756, 3.276, 18.38], [9.932, 1.697, 20.144], [4.548, 0.741, 14.683], [6.904, 10.45, 14.656], [8.356, 0.882, 15.152], [0.533, 3.145, 14.514], [2.329, 0.963, 16.523], [8.786, 8.12, 13.097], [4.925, 4.598, 18.874], [5.135, 8.785, 14.926], [8.732, 1.381, 13.539], [10.05, 0.37, 18.765], [2.499, 0.2, 18.196], [5.491, 10.126, 14.267], [1.5, 4.14, 17.676], [3.85, 1.764, 15.956], [6.878, 4.628, 16.528], [2.281, 7.07, 13.646], [9.545, 10.44, 15.97]]}, "structure_after_r2SCAN": {"cell_angstrom": [10.5, 10.5, 29.0], "elements": "O O O Si O O Si O O Si Si Si O O Si Si O Si O Si O Si Si Si O O Si O Si O O O Si Si O O Si O O Si O O Si O O O O O O O O O O Si O Si Si O O Si O O O O O O O O Si O O O O O O O Hf Hf Hf Hf Hf Hf O Hf O Hf O O O O Hf O Hf O O O Hf O O Hf O O O O O O Hf Hf O O O O Hf Hf O O O O O O O O O O Hf O O O O O Hf Hf Hf Hf O Hf O Hf O O O O O Hf O Al P O O O O Al O O O O O O Al Al P O Al O Al O", "tags": "1001000010000011101111011111001000101000010000101111001100011000011101012112222121111112122211222211221111112121212121112122212122112222121212211111111111111111111111", "positions_angstrom": [[2.406, 2.535, 12.308], [1.394, 6.51, 7.582], [8.62, 4.161, 5.325], [0.755, 6.314, 11.009], [8.257, 10.079, 8.864], [5.277, 7.773, 5.796], [3.845, 8.242, 6.364], [9.301, 0.424, 6.763], [4.851, 8.237, 10.396], [4.896, 7.31, 9.075], [1.675, 0.043, 8.95], [8.517, 4.153, 8.453], [9.757, 8.275, 7.496], [2.667, 0.768, 7.913], [8.388, 9.791, 10.475], [7.902, 1.816, 12.24], [6.305, 2.348, 12.436], [6.628, 7.547, 6.65], [4.401, 5.791, 9.417], [2.662, 2.135, 10.825], [2.605, 3.524, 9.882], [7.598, 7.428, 12.125], [4.367, 3.67, 6.367], [4.778, 8.27, 12.047], [9.887, 9.558, 11.145], [10.394, 5.019, 11.38], [8.81, 4.711, 11.32], [0.709, 7.433, 12.236], [2.022, 5.938, 6.199], [6.277, 7.185, 8.217], [7.644, 8.357, 10.759], [3.202, 4.806, 6.233], [3.911, 0.792, 6.903], [8.727, 9.536, 7.414], [6.338, 2.922, 9.821], [3.847, 7.892, 7.968], [10.162, 8.764, 12.566], [3.892, 2.138, 5.945], [4.679, 3.568, 7.957], [0.535, 7.675, 8.302], [0.061, 2.708, 6.493], [8.593, 3.183, 11.702], [7.195, 4.681, 5.995], [7.486, 8.92, 6.582], [1.434, 8.998, 8.546], [0.747, 5.16, 5.483], [0.365, 9.434, 13.783], [3.81, 9.864, 6.122], [0.098, 7.064, 9.731], [7.76, 0.637, 11.11], [6.071, 7.458, 12.611], [4.36, 1.904, 10.411], [7.202, 4.192, 7.533], [10.064, 4.243, 6.144], [7.965, 5.848, 12.08], [3.436, 4.894, 10.368], [5.148, 2.332, 8.885], [7.341, 6.294, 5.934], [0.371, 0.977, 8.749], [5.484, 2.969, 11.241], [2.169, 0.632, 10.398], [2.702, 7.331, 5.61], [9.688, 4.899, 7.596], [8.979, 2.593, 8.569], [5.714, 4.137, 5.517], [2.282, 5.949, 10.718], [4.569, 4.282, 11.439], [8.305, 4.932, 9.802], [9.943, 1.676, 7.618], [2.073, 5.287, 13.382], [5.21, 1.019, 7.898], [3.425, 7.689, 12.59], [9.411, 0.609, 23.436], [5.016, 9.846, 12.561], [9.74, 4.405, 19.473], [0.662, 3.003, 21.42], [2.414, 4.42, 21.901], [0.662, 1.757, 23.008], [7.667, 7.002, 23.011], [9.54, 5.8, 17.777], [5.914, 4.421, 21.901], [7.451, 1.422, 19.581], [3.327, 9.297, 17.531], [7.588, 8.132, 19.266], [2.286, 4.018, 19.781], [2.559, 5.316, 18.236], [5.895, 6.845, 19.622], [7.673, 8.251, 21.429], [5.57, 1.654, 19.868], [0.663, 5.53, 21.621], [9.414, 9.666, 21.914], [0.665, 8.252, 21.428], [0.451, 2.838, 19.283], [2.836, 6.932, 19.406], [9.417, 8.298, 23.39], [2.413, 8.3, 23.384], [7.663, 1.755, 23.006], [2.411, 3.052, 23.376], [9.655, 9.412, 19.829], [5.735, 5.853, 17.792], [9.412, 3.051, 23.381], [4.162, 0.282, 21.617], [0.59, 9.514, 17.786], [7.883, -0.183, 18.398], [5.954, 9.43, 19.842], [3.805, 5.995, 16.727], [4.297, 8.369, 19.318], [0.809, 2.52, 16.073], [4.165, 5.534, 21.613], [-0.189, 1.603, 17.587], [5.91, 3.051, 23.372], [2.201, 1.509, 19.052], [2.411, 9.668, 21.91], [3.735, 7.951, 16.194], [2.418, 5.857, 23.429], [4.339, 1.972, 17.334], [7.665, 0.278, 21.622], [2.716, 3.008, 15.132], [0.947, 6.553, 17.944], [1.997, 7.769, 15.101], [2.412, 0.612, 23.432], [2.384, 9.474, 19.762], [0.661, 0.28, 21.623], [4.16, 3.008, 21.418], [5.912, 9.669, 21.91], [9.423, 7.075, 19.394], [5.914, 5.858, 23.428], [8.966, 4.096, 16.635], [7.669, 3.002, 21.42], [7.665, 5.531, 21.617], [0.104, 8.837, 15.777], [3.999, 2.56, 19.179], [4.161, 1.758, 23.002], [4.166, 7.004, 23.008], [9.414, 5.856, 23.434], [9.414, 4.418, 21.906], [7.53, 2.177, 15.835], [0.665, 7.003, 23.012], [5.329, 7.852, 17.466], [5.916, 8.3, 23.381], [7.649, 6.566, 17.818], [4.164, 8.256, 21.425], [5.91, 0.611, 23.43], [0.765, 8.038, 19.382], [9.711, 7.234, 16.186], [1.866, 3.6, 13.68], [7.602, 3.38, 16.77], [7.449, 2.9, 18.224], [9.495, 1.476, 19.837], [4.365, 0.784, 14.521], [6.68, 10.326, 14.417], [8.086, 0.712, 15.043], [0.301, 3.119, 14.309], [2.054, 0.818, 16.349], [8.741, 8.113, 13.04], [4.558, 4.491, 18.739], [4.791, 8.806, 14.765], [8.638, 1.268, 13.496], [9.661, 0.154, 18.474], [2.144, 0.037, 18.05], [5.228, 10.115, 14.114], [1.18, 3.927, 17.452], [3.566, 1.664, 15.842], [6.485, 4.39, 16.493], [2.14, 6.974, 13.525], [9.214, 10.21, 15.856]]}, "run_times": ["melt and quench of 2 cells with the learned potential PET-MAD, 64 runs (166 atoms): 2,057 to 5,194 s each on 4 vCPUs (AMD EPYC, Intel Xeon).", "r²SCAN relaxation, 127 runs (166 atoms): 99 to 726 s each on 16 vCPUs (AMD EPYC, Intel Xeon).", "HSE06 single point, 4 runs (166 atoms): 439 to 823 s each on 16 vCPUs (AMD EPYC, Intel Xeon)."]}